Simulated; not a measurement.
{"formula": "LaBiF6", "space_group": "Amm2", "property": "elastic stiffness", "method": {"name": "r²SCAN, from the stresses under small strains with the atoms relaxed, at 0 K", "program": "dft", "known_error": "In our tests of r²SCAN on semiconductors and insulators without moments, the bulk modulus was typically 6% from the measured one (167 crystals), and the shear modulus 4%, mostly too high (57)."}, "notes": ["The values leave out spin–orbit coupling.", "The remaining notes are on the crystal's structure and ground state.", "Without spin–orbit coupling, the gap in r²SCAN of a compound of Pb, Bi or Po can be far wider than the real one, as it is in PbTe and Bi₂Te₃.", "With spin–orbit coupling a gap in r²SCAN is usually too narrow, so it needn't be nearer the real one than the gap without."], "caution": "Some of these results are doubtful; see the notes after them.", "values": {"bulk_modulus_GPa": null, "shear_modulus_GPa": null, "young_modulus_GPa": null, "poisson_ratio": null, "elastically_stable": null, "elastic_constants_GPa": null, "density_g_per_cm3": 6.9}, "structure": {"cell": {"a": 7.31, "b": 3.891, "c": 7.818}, "sites": [["La", "2a", 0, 0, 0], ["Bi", "2b", 0.5, 0, 0.4684], ["F", "2a", 0, 0, 0.6919], ["F", "2b", 0.5, 0, 0.752], ["F", "4c", 0.1796, 0, 0.3885], ["F", "4c", 0.3282, 0, 0.0594]], "relaxed_in": "r²SCAN", "starting_structure": "a calculated one, made by putting other elements into a structure from the Materials Project or the Crystallography Open Database and relaxing it with the learned potential PET-OMat"}, "ground_state": {"method": "r²SCAN", "program": "dft", "energy_above_hull_meV_per_atom": 22, "magnetic_order": "none"}, "notes_on_the_results": {"notes": ["A strain of about 1% moves atoms by up to 0.15 Å, too far for the stresses to be taken as linear in it, so there are no reliable elastic constants. The crystal is very soft along that motion, or unstable. Atoms of the site Bi move furthest, one of them roughly along b, under the strain ε₁ = +1%, ε₄ = +1.5% (x along a and y in the plane of a and b).", "A linear fit to the stresses all the same gives, in GPa, C₁₁ = 178, C₁₂ = 52.8, C₁₃ = 27.2, C₂₂ = 174, C₂₃ = 68.4, C₃₃ = 81.7, C₄₄ = 11.8, C₅₅ = 16.9, C₆₆ = 45.9 (atoms relaxed under strains of about 1%, x along a and y in the plane of a and b). Hill's mean of those gives a bulk modulus of 74.2 GPa and a shear modulus of 28.2 GPa. These numbers may be far off, and don't count as results."]}, "run_times": {"this_property": ["r²SCAN relaxation in a fixed cell for the elastic constants, 6 runs (8 atoms, 180 k-points): from 11 s (5 steps) to 18 s (6 steps) on 16 vCPUs (AMD EPYC), summing to 93 s."]}}